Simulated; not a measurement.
{"formula": "ZrCoP", "space_group": "P2_1/m", "property": "electric field gradients and quadrupole couplings", "method": {"name": "r²SCAN", "program": "dft", "known_error": "In our tests on 74 crystals, 83 quadrupole couplings of various elements lay typically 10% from the measured ones, and within 25% four times in five, though small ones can be far off."}, "notes": ["The gradients are for atoms at rest. Vzz is the tensor's principal value of largest size. A coupling is the size of eQVzz/h, for the isotope's tabulated quadrupole moment Q (Stone, IAEA, INDC(NDS)-0833, 2021). A site's number counts its element's sites in the structure's order.", "The remaining notes are on the crystal's structure and ground state.", "r²SCAN puts the magnetic metals Cr, Fe and Co too low in energy beside many of their compounds, so one that has been made can seem unstable, most of all where that element is among its competing phases."], "caution": "Some of these results are doubtful; see the notes after them.", "values": {"sites": {"Zr1": {"Vzz_1e21_V_per_m2": -1.51, "asymmetry": 0.97, "isotope": "91Zr", "quadrupole_coupling_size_MHz": 6.44, "highest_NQR_line_MHz": 1.71}, "Zr2": {"Vzz_1e21_V_per_m2": -2.08, "asymmetry": 0.21, "isotope": "91Zr", "quadrupole_coupling_size_MHz": 8.85, "highest_NQR_line_MHz": 2.63}, "Zr3": {"Vzz_1e21_V_per_m2": -3.34, "asymmetry": 0.24, "isotope": "91Zr", "quadrupole_coupling_size_MHz": 14.2, "highest_NQR_line_MHz": 4.21}, "Co1": {"Vzz_1e21_V_per_m2": -2.91, "asymmetry": 0.48, "Vzz_axis": "along b", "isotope": "59Co", "quadrupole_coupling_size_MHz": 29.5, "highest_NQR_line_MHz": 6.17}, "Co2": {"Vzz_1e21_V_per_m2": -1.48, "asymmetry": 0.99, "isotope": "59Co", "quadrupole_coupling_size_MHz": 15.1, "highest_NQR_line_MHz": 2.89}, "Co3": {"Vzz_1e21_V_per_m2": 2.29, "asymmetry": 0.69, "Vzz_axis": "towards a neighbouring P", "isotope": "59Co", "quadrupole_coupling_size_MHz": 23.3, "highest_NQR_line_MHz": 4.74}, "P1": {"Vzz_1e21_V_per_m2": 3.24, "asymmetry": 0.04}, "P2": {"Vzz_1e21_V_per_m2": -2.74, "asymmetry": 0.95}, "P3": {"Vzz_1e21_V_per_m2": -2.68, "asymmetry": 0.21}}}, "structure": {"cell": {"a": 6.236, "b": 3.706, "c": 10.763, "beta": 90.09}, "sites": [["Zr", "2e", 0.0185, 0.25, 0.1228], ["Zr", "2e", 0.1558, 0.25, 0.4234], ["Zr", "2e", 0.5204, 0.25, 0.2057], ["Co", "2e", 0.143, 0.25, 0.7048], ["Co", "2e", 0.5058, 0.25, 0.5893], ["Co", "2e", 0.64, 0.25, 0.9595], ["P", "2e", 0.2748, 0.25, 0.9266], ["P", "2e", 0.7229, 0.25, 0.4137], ["P", "2e", 0.7732, 0.25, 0.7482]], "relaxed_in": "r²SCAN", "starting_structure": "a calculated one from the Alexandria database"}, "ground_state": {"method": "r²SCAN", "program": "dft", "energy_above_hull_meV_per_atom": 39, "magnetic_order": "none"}, "notes_on_the_results": {"notes": ["By Löwdin's projections, Co1's d orbitals hold 8.00 electrons, and dxy + dx²−y² − (dxz + dyz)/2 − dz² is −0.10, with z along the axis of Vzz; Co2's d orbitals hold 8.03 electrons, and dxy + dx²−y² − (dxz + dyz)/2 − dz² is −0.06, with z along the axis of Vzz; Co3's d orbitals hold 8.03 electrons, and dxy + dx²−y² − (dxz + dyz)/2 − dz² is +0.04, with z along the axis of Vzz. These counts move charge from anions to cations, so they compare only between sites with like neighbours, and to about 0.03 electron. A positive imbalance makes Vzz more positive, but uneven p orbitals, which aren't counted, often outweigh it.", "At Zr1, Zr2, Zr3, P1, P2 and P3, a coarser mesh of k-points may change the gradient by up to a quarter, or by 0.04 × 10²¹ V/m² where it is small.", "Where the asymmetry is near 1, Vzz's sign and axis say little.", "The remaining notes are on the crystal's structure and ground state.", "The crystal lies 39 meV per atom above another structure of this formula, one from the Materials Project in space group Pnma."]}, "run_times": {"this_property": ["r²SCAN single point with electric field gradients, 2 runs (18 atoms): 33 s (336 k-points) and 58 s (720 k-points) on 16 vCPUs (Intel Xeon).", "r²SCAN single point (18 atoms, 336 k-points): 42 s on 16 vCPUs (Intel Xeon).", "Together these used 35 vCPU-minutes."]}}